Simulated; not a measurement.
{"formula": "GdTaSi", "space_group": "P4/nmm", "property": "magnetic ground state among collinear orders", "method": {"name": "r²SCAN", "program": "dft", "known_error": "On compounds whose moments are Gd's in our tests, it told rightly whether a magnet has a net moment or is an antiferromagnet in 74 of 88, and gave a net moment to 14 of the 68 antiferromagnets. Its competing phases and elements may have used any of our builds. Put on one zero, their energies agreed within 0.13 meV per atom in nine of ten, but about one magnetic run in fifty ended in another state."}, "notes": ["The moments are spins alone, and a site's is that within a sphere whose radius is about 0.4 of its atom's shortest bond.", "The values with spin–orbit coupling rest on a further run, with no atom moved and the spins started along c. All the others leave it out.", "The polarisation is averaged over about 0.1 eV.", "r²SCAN can choose the wrong magnetic order in a metal."], "caution": "Some of these results are doubtful; see the notes after them.", "structure": {"origin_choice": 2, "cell": {"a": 3.985, "c": 7.942}, "sites": [["Gd", "2c", 0.25, 0.25, 0.3549], ["Ta", "2a", 0.75, 0.25, 0], ["Si", "2c", 0.25, 0.25, 0.7696]], "relaxed_in": "r²SCAN", "starting_structure": "a calculated one from the Alexandria database"}, "values": {"magnetic_order": "ferromagnetic", "kind_of_order_is_decided_in_this_method": true, "net_moment_μB_per_formula_unit": 7.71, "magnetisation_T": 1.42, "site_moments_μB": {"Gd": 7.28, "Ta": -0.04, "Si": -0.06}, "spin_polarisation_at_fermi_level_percent": 36, "with_spin_orbit": {"sizes_of_spin_moments_μB": {"Gd": 7.25}, "net_spin_moment_μB_per_formula_unit": 7.64}, "without_it_on_the_same_k_points": {"sizes_of_spin_moments_μB": {"Gd": 7.27}, "net_spin_moment_μB_per_formula_unit": 7.67}, "list_of_orders": [{"order": "parallel spins", "energy_meV_per_magnetic_atom": 0}, {"order": "spins opposed in none of the Gd–Gd pairs at 3.64 Å, none at 3.99 Å and all at 6.30 Å", "energy_meV_per_magnetic_atom": 15.0}, {"order": "spins opposed in 1/4 of the Gd–Gd pairs at 3.64 Å, 1/4 at 3.99 Å and 3/4 at 6.30 Å", "energy_meV_per_magnetic_atom": 71}, {"order": "spins opposed in half of the Gd–Gd pairs at 3.64 Å, half at 3.99 Å and half at 6.30 Å", "energy_meV_per_magnetic_atom": 130}, {"order": "spins opposed in all of the Gd–Gd pairs at 3.64 Å, none at 3.99 Å and none at 6.30 Å", "energy_meV_per_magnetic_atom": 232}]}, "ground_state": {"method": "r²SCAN", "program": "dft", "energy_above_hull_meV_per_atom": 0}, "notes_on_the_results": {"notes": ["By their coarse meshes of k-points, the list's energies can be several meV off.", "This is the lowest state found from seven collinear starts. The list's distances and energies, per Gd, are from rougher runs with fewer k-points, on the structure relaxed from parallel spins. With the two compared states relaxed and with the full k-points, the best other state lies 18.7 meV per Gd higher. The list leaves out further states, from +227 up."]}}